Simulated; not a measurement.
{"formula": "KTlNpCl6", "space_group": "P-31c", "property": "magnetic ordering temperature, exchange couplings and magnons", "method": {"name": "r²SCAN+U (U = 1 eV on Np) fit to collinear orders' energies, with a classical Monte Carlo", "program": "The DFT code and UppASD 6.0.2", "known_error": "Our tests had too few crystals with such spins to give its error."}, "notes": ["These values belong to the calculated collinear order, which may well not be the real one, and another order would have others.", "The couplings are from the energies of collinear orders, with the relaxed crystal held. 9 runs were made, in cells of up to 36 atoms. The k-meshes have 9 to 18 points.", "The Curie–Weiss temperature is much rougher than an ordering temperature, and can have the wrong sign where couplings compete.", "With the same couplings, quantum spins S would have mean-field and Curie–Weiss temperatures (S + 1)/S times as large as these classical ones.", "With a U the couplings and magnons may still be too strong. Classical spins order too low, which can hide that in the temperature.", "The remaining notes are on the crystal's structure and ground state.", "The ground state's moments on neptunium are the spins alone, without the orbital moments that spin–orbit coupling brings. The real moments on neptunium, and their order, may be quite different, or they may vanish.", "With spin–orbit coupling a gap in r²SCAN+U is usually too narrow, so it needn't be nearer the real one than the gap without.", "r²SCAN+U can choose the wrong magnetic order, or give one to a crystal that really has none."], "caution": "Some of these results are doubtful; see the notes after them.", "structure": {"cell": {"a": 7.678, "c": 12.342}, "sites": [["K", "2c", "1/3", "2/3", 0.25], ["Tl", "2b", 0, 0, 0], ["Np", "2d", "2/3", "1/3", 0.25], ["Cl", "12i", 0.0506, 0.3873, 0.6295]], "relaxed_in": "r²SCAN+U (U = 1 eV on Np)", "starting_structure": "a calculated one from the Alexandria database"}, "values": {"curie_temperature_K": null}, "ground_state": {"method": "r²SCAN+U", "program": "dft", "energy_above_hull_meV_per_atom": 21, "magnetic_order": "ferromagnetic", "kind_of_order_is_decided_in_this_method": false}, "notes_on_the_results": {"notes": ["Because of the f moments of Np, none of the figures below is given as a value.", "They are fitted to E = −Σ J e·e over pairs of unit vectors, so a positive J favours parallel spins. There are 2 couplings, out to 7.7 Å, which take in those of longer bonds. The fit misses the energies by 0.00 meV per spin, where those energies span 0.07 meV per spin. The spins are Np 3.0 μB, by the orders' net moments. Spin–orbit coupling is left out, and the functional describes the f moments of Np badly, so what follows may be far from the truth.", "The chief couplings in meV, each with the first atom's number of such neighbours: Np–Np +0.01 (6 at 7.60 Å), 0.00 (6 at 7.68 Å).", "All of one atom's couplings add up to: Np +0.09 meV.", "In the model this order is stable against every small turn, so no spiral, canting or other order lies lower.", "In a classical Monte Carlo (UppASD) it orders at 0.26 K, against 0.34 K in mean field. The Curie–Weiss temperature is +0.34 K for these classical spins.", "Magnons, by UppASD's linear spin-wave theory without anisotropy: their band is 0.10 meV wide, and the stiffness D of ħω = Dq² is 0.52 meV Å², the geometric mean of three principal values that run from 0.39 to 0.92. That is an exchange stiffness A of 0.00 pJ/m.", "The remaining notes are on the crystal's structure and ground state.", "The magnetic order is undecided, since the lowest states are too close to rank with confidence. The spins lie 7.6 Å or more apart and hardly couple, so they would be paramagnetic at all but the lowest temperatures."]}, "run_times": {"this_property": ["r²SCAN+U single point, 2 runs (18 atoms, 18 k-points, spin-polarised): 96 s to 1.9 min each on 4 vCPUs (Intel Xeon).", "r²SCAN+U single point, 7 runs (36 atoms, spin-polarised): from 41 s (9 k-points) to 69 s (12 k-points) on 16 vCPUs (Intel Xeon), summing to 6.2 min.", "UppASD, classical Heisenberg Monte Carlo temperature scan with the model's ground state and spin waves (2 spins and 12 couplings per cell, supercells of some thousands of spins): 22 s on 16 vCPUs (AMD EPYC).", "Together these used 2.0 vCPU-hours."]}}